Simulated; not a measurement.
{"formula": "Cu2FeO4", "space_group": "I4_1/amd", "property": "optical response and colour of a metal", "method": {"name": "r²SCAN+U (U = 3 eV on Cu and 2.5 eV on Fe)", "program": "dft", "known_error": "In our tests on 21 metals, its reflectance near 633 nm missed the measured one by 4 percentage points in the median, but by 19 to 28 in copper, TiN and AuAl₂, and in an earlier test by 38 in VN."}, "notes": ["The spectrum is that of independent particles, without local fields or spin–orbit coupling. The free electrons' damping isn't calculated, but taken as 0.1 eV. The transitions between bands are smeared by 0.1 eV, and their lifetimes, which would smooth peaks and dips, are left out.", "A reflectance is a flat surface's at normal incidence, and the colour is that of its mirror reflection in daylight. They and ε are means over polarisations. The film is free-standing and has that mean ε, and the sunlight is AM1.5G. The sphere is far smaller than the wavelength, and a value for a range is a mean over photon energy.", "r²SCAN+U puts the filled d bands of Cu too high, so any transitions from them begin too low, in a true metal by some tenths of an eV. These are the figures of the magnetic order that is given, and can change much with that order. The plasma energy and colour can be far off if the moments are false.", "The lowest plasmon is taken as the first energy at which ε₁ rises through zero with an ε₂ under 2, or under 5 if that zero is sharp. The strongest peak of energy loss can lie far higher.", "The remaining notes are on the crystal's structure and ground state.", "r²SCAN+U can choose the wrong magnetic order, or give one to a crystal that really has none."], "caution": "The crystal's structure or ground state is in some doubt; see the notes after the results.", "structure": {"origin_choice": 2, "cell": {"a": 5.53, "c": 10.047}, "sites": [["Cu", "8c", 0, 0, 0], ["Fe", "4b", 0, 0.25, 0.375], ["O", "16h", 0, 0.0185, 0.742]], "relaxed_in": "r²SCAN+U (U = 3 eV on Cu and 2.5 eV on Fe)", "starting_structure": "a calculated one from the Alexandria database"}, "values": {"unscreened_plasma_energy_of_free_electrons_eV": 1.98, "least_unscreened_plasma_energy_over_polarisations_eV": 0.39, "polarisation_of_plasmon_and_onset": "across c", "lowest_plasmon_eV": 6.91, "interband_onset_eV": null, "reflectance_percent": {"450 nm": 25, "550 nm": 24, "633 nm": 21, "650 nm": 21}, "permittivity_at_633_nm": {"ε1": 7.1, "ε2": 2.0}, "interband_ε2": {"0.5 eV": 5.2, "0.75 eV": 1.5, "1 eV": 2.3, "1.25 eV": 2.4, "1.5 eV": 1.4, "2 eV": 2.2, "3 eV": 7.7, "5 eV": 2.2}, "colour_CIELAB": {"L*": 56, "a*": -1, "b*": -4, "C*": 4}, "sunlight_absorbed_by_an_opaque_piece_percent": 77, "daylight_through_a_10_nm_film_percent": 66, "width_of_hyperbolic_range_eV": 0.46, "absorption_of_a_small_sphere_in_water_um2_per_um3": {"400 to 700 nm": 7.3, "700 to 1350 nm": 4.7}, "mean_interband_ε2_from_800_to_2500_nm": 2.2}, "ground_state": {"method": "r²SCAN+U", "program": "dft", "energy_above_hull_meV_per_atom": 100, "magnetic_order": "ferrimagnetic"}, "notes_on_the_results": {"notes": ["The free electrons' plasma energy is 1.98 eV (2.4 across c and 0.4 along c). The plasmon is given for light polarised across c, where the crystal conducts best. That polarisation's ε₁ first rises through zero at 0.86 eV, but with an ε₂ of 2.7 that is too damped to count as a plasmon. With such a loss a zero counts only if its width is under a fifth of its energy, and this one's width is 0.20 eV, which depends on the assumed damping. The lowest zero that is sharp, or has little loss, is the plasmon at 6.91 eV. By axis, the lowest plasmons are: 6.91 eV (a zero at 0.86 eV is too damped) across c and none under 8 eV (a zero at 0.17 eV is too damped) along c.", "Up to 8 eV, the mean ε₂ of the transitions between bands has local peaks of 2.7 at 1.1 eV, 8.2 at 3.1 eV, 7.5 at 4.2 eV and 2.9 at 6.0 eV. For light polarised across c, the ε₂ of the transitions between bands is already over 1 at 0.3 eV, the lowest energy that is looked at, so no onset is given. A clear window, in which it stays under 1 just above the plasmon, is looked for only where the plasmon lies under 5 eV.", "At 633 nm, by axis, ε is 8.3 + 2.5i across c and 4.7 + 1.1i along c. Depending on the polarisation, it reflects 25% across c and 14% along c, a contrast of 10 points by the unrounded values.", "Between 0.5 and 5 eV, a small sphere of it in water absorbs with its most prominent peak at 4.78 eV, where its cross-section for each volume is 93 μm² per μm³ and ε is −1.7 + 3.3i for the polarisation that absorbs most. The sphere's plasmon needs ε₁ near −3.5 and a small ε₂.", "From 0.3 eV, the lowest energy that is looked at, to 0.76 eV the crystal is hyperbolic: ε₁ is negative for one polarisation and positive for another, and in both larger in size than ε₂. The loss matters least at 0.60 eV, where ε is −11 + 6.1i across c and 4.2 + 1.1i along c. Its upper end is set by the negative ε₁, and just beyond it ε is −2.8 + 2.9i across c.", "The remaining notes are on the crystal's structure and ground state.", "The crystal comes out as a metal with its U, which suits insulators: a U favours moments, and an order of charges or orbitals that would open a gap can be missed."]}, "run_times": {"this_property": ["r²SCAN+U single point with independent-particle optics (14 atoms, 600 k-points, 143 bands, k·p interpolation between the k-points, spin-polarised): 55 s on 16 vCPUs (AMD EPYC)."]}}